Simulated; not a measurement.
{"formula": "Hf5Ga3", "space_group": "P6_3/mcm", "property": "magnetic ordering temperature, exchange couplings and magnons", "method": {"name": "r²SCAN linear response, with a classical Monte Carlo", "program": "The DFT code and UppASD 6.0.2"}, "notes": ["The spins are turned slightly, with all the electrons free to relax, and the energy is mapped on E = −Σ J e·e over pairs of unit vectors, so a positive J favours parallel spins.", "The model leaves out anisotropy, which can hold a collinear order against a small gain.", "The Curie–Weiss temperature is much rougher than an ordering temperature, and can have the wrong sign where couplings compete.", "A coupling's neighbours are the number of such pairs that an atom of its first site has, on average.", "An element's sites are numbered as they come in the structure.", "The values leave out spin–orbit coupling."], "caution": "Some of these results are doubtful; see the notes after them.", "values": {"curie_temperature_K": null, "mean_field_temperature_K": null, "curie_weiss_temperature_K": 78, "model_keeps_the_order": false, "magnon_bandwidth_meV": null, "mean_spins_with_what_they_induce_μB": {"Hf1": 0.4}, "chief_couplings": [{"pair": "Hf1–Hf1", "distance_Å": 2.84, "neighbours": 2, "J_meV": 9.4}, {"pair": "Hf1–Hf1", "distance_Å": 4.6, "neighbours": 3, "J_meV": -0.4}, {"pair": "Hf1–Hf1", "distance_Å": 5.4, "neighbours": 6, "J_meV": 0.16}, {"pair": "Hf1–Hf1", "distance_Å": 5.68, "neighbours": 2, "J_meV": 2.0}, {"pair": "Hf1–Hf1", "distance_Å": 7.31, "neighbours": 6, "J_meV": 0.27}, {"pair": "Hf1–Hf1", "distance_Å": 8.52, "neighbours": 2, "J_meV": -1.1}, {"pair": "Hf1–Hf1", "distance_Å": 11.36, "neighbours": 2, "J_meV": -1.2}]}, "structure": {"cell": {"a": 7.961, "c": 5.678}, "sites": [["Hf", "4d", "1/3", "2/3", 0], ["Hf", "6g", 0.2427, 0, 0.25], ["Ga", "6g", 0.6075, 0, 0.25]], "relaxed_in": "r²SCAN", "starting_structure": "a measured one from the Crystallography Open Database"}, "ground_state": {"method": "r²SCAN", "program": "dft", "energy_above_hull_meV_per_atom": 0, "magnetic_order": "ferromagnetic", "kind_of_order_is_decided_in_this_method": false}, "notes_on_the_results": {"notes": ["No d or f shell in it has a moment of over 0.25 μB, so the model takes the atoms with the largest moments for its spins. Such moments needn't act as rigid spins, so its temperatures may be far off.", "In this calculation it is a metal.", "All of one atom's couplings add up to: Hf1 +20.2 meV. The model fades them out between 12 and 24 Å, and each sum is of the faded ones, though the chief couplings are given whole.", "Cooled in UppASD, the model ends in a spiral with a period of about 40 Å, 0.76 meV per spin below this order. That gain is 7.0% of the cooled state's energy. In that state the Hf1–Hf1 pairs at 2.84 Å that are parallel in this order have a mean cosine of +0.90, and the Hf1–Hf1 pairs at 11.36 Å that are parallel in this order have a mean cosine of −0.22.", "In a classical Monte Carlo (UppASD) the cooled state orders at 27 K, against 83 K in mean field. Since that state isn't the collinear order that was calculated, neither of its temperatures is given as a value. Couplings from small turns may not hold so far from the calculated order, so they suggest only that turning some spins would lower it. Moments this small change their size as they turn, which the model leaves out, so the temperatures may be wrong by a factor of two or more.", "The response is on a k-mesh of 441 points, with a smearing of 0.1 eV.", "A metal's distant couplings converge slowly. In our test on 142 metals of up to 16 atoms, by the force theorem, a k-mesh 1.5 times as fine, with the couplings faded out by 36 Å, changed the mean-field temperature by a median 1%. It changed those stiffnesses and magnon speeds that we would give as values by a median 3%, and one in ten by over 14%, and it reversed the order's stability against small turns in 9 of the metals.", "The remaining notes are on the crystal's structure and ground state.", "The gap with spin–orbit coupling isn't given, since it didn't pass our checks.", "Learned potentials relaxed some other structures of this formula and put them higher, and DFT didn't calculate them, so one may still be lower.", "The magnetic order is undecided, since the lowest states are too close to rank with confidence. DFT often gives a metal weak moments that the real one lacks, so this one's may not be real."]}, "run_times": {"this_property": ["r²SCAN single point (16 atoms, 80 k-points, spin-polarised, light settings): 29 s on 4 vCPUs (AMD EPYC).", "r²SCAN single point with exchange couplings (16 atoms, 441 k-points, spin-polarised): 13 min on 16 vCPUs (Intel Xeon).", "UppASD, classical Heisenberg Monte Carlo temperature scan with the model's ground state (4 spins and 1,484 couplings per cell, supercells of some thousands of spins): 8.3 min on 2 vCPUs (AMD EPYC).", "Together these used 3.7 vCPU-hours."]}}